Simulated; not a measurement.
{"reaction": "SnMe3(NEtMe) → SnMe2(NEtMe) + Me", "what": "Loss of Me from (ethylmethylamido)trimethyltin as a radical, in the gas", "ligands": {"Me": "methyl", "NEtMe": "ethylmethylamido"}, "about": "Each species is calculated as one uncharged molecule in vacuum, in its lowest form found, whatever its form in a real solid, liquid or vapour. Molecules are chosen to fill series, and some have never been made.", "series": ["Loss of Me from MMe3(NEtMe) as a radical, in the gas", "Loss of X from Sn(NEtMe)X3 as a radical, in the gas", "Loss of Me from SnMe3Z as a radical, in the gas"], "method": {"program": "The DFT code, in Gaussian basis sets, with all electrons and scalar relativity (X2C).", "structures": "Shapes, conformers and spins were searched with the learned potential OrbMol-v2. The lowest few of each spin were then relaxed in PBE0-D3(BJ), which also gave the harmonic vibrations. That used x2c-TZVPPall on C and H, and the energies' basis on other atoms.", "energies": "Single points on those structures, each with a search for lower electronic states, in x2c-TZVPPall (quadruple zeta from K on) with added diffuse functions, and with no counterpoise correction. Open shells are unrestricted, and so is a singlet where that lowers it. Each species has the spin that is lowest in ωB97M-V, which is the main method. ωB97M(2) is a double hybrid.", "CCSD(T)": "On restricted Hartree–Fock orbitals, in x2c-TZVPPall, plus MP2's change on going to x2c-QZVPPall with added diffuse functions. Hf to Hg instead have cc-pwCVTZ-PP and cc-pwCVQZ-PP, with core potentials. The valence is correlated, with any shells just under it, and the rest is frozen. It isn't extrapolated to a complete basis.", "thermal_terms": "An ideal gas at 1 bar, of rigid rotors with PBE0-D3(BJ)'s unscaled harmonic vibrations. The entropy of modes under about 100 cm⁻¹ is damped by Grimme's formula. Only one conformer counts, so entropies and free energies of floppy molecules are rough. All the methods share these terms, and the spin–orbit shift.", "charges_and_bond_orders": "Intrinsic charges and spin populations come from the DFT code's own form of intrinsic atomic orbitals, and bond orders are Wiberg–Mayer indices in similar orbitals.", "spin_orbit_coupling": "Its shift is that of self-consistent two-component PBE0, in a triple-zeta basis with spin–orbit core potentials on heavy atoms. A light degenerate radical has its first-order lowering instead, and a free F, Cl or Br atom has its hydride's shift plus that lowering (an atom's from the DFT code's built-in PBE atom)."}, "check_against_measurements": "On 36 measured main-group bond enthalpies (nearly all to H, halogens or alkyls, and none of them to Ga or In), ωB97M-V is off by a mean of 10 kJ/mol (3.1%), and passes the marks that were set beforehand. Its changes between like molecules are 18% off, and 40 of the 40 clear ones have the right sign. The other methods' mean errors are PBE0-D3(BJ) 4.7% on 39, r²SCAN-D4 5.4% on 39, ωB97M(2) 3.3%, CCSD(T) 3.3% on 38. Cases that the two ωB97M functionals were probably fitted to don't count for those.", "check_of_the_search": "Of 139 random reactions that were searched again, with 2.5 times the effort and other random starts, 0 of 263 species and 2 of 32 saddles came out over 4 kJ/mol lower. The largest fall in a barrier was 41 kJ/mol (13%). The reaction enthalpies moved by a mean of 0.1 kJ/mol (0.04%). That leaves out 1 whose repeat hadn't ended.", "products_less_reactants": {"enthalpy_at_298_K_kJ_per_mol": {"ωB97M-V": 280.2, "PBE0-D3(BJ)": 265.6, "r²SCAN-D4": 242.2, "ωB97M(2)": 283.2, "CCSD(T)": 278.8}, "agreement": "The 5 values agree on its sign. They span 41 kJ/mol, or 15% of ωB97M-V's.", "its_parts_kJ_per_mol": {"ωB97M-V electronic energy": 294.2, "spin–orbit shift": -0.2, "PBE0-D3(BJ) zero-point energy": -18.5, "heating to 298 K": 4.6}, "PBE0-D3(BJ)_entropy_at_298_K_J_per_mol_K": 161, "ωB97M-V_Gibbs_energy_at_1_bar_kJ_per_mol": {"298 K": 232, "500 K": 199, "700 K": 166}, "D3(BJ)_dispersion's_part_of_PBE0's_value_kJ_per_mol": 10.0}, "the_broken_bond_in_PBE0-D3(BJ)": {"ligand": "Me", "distances_Å": {"Sn–C": 2.152}, "bond_order": 0.84, "relaxed_force_constant_N_per_m": 206, "ligand's_intrinsic_charge_e": -0.3, "ligand's_Bader_charge_e": -0.39, "electronic_energy_to_part_the_unrelaxed_fragments_kJ_per_mol": 318, "their_relaxation_afterwards_kJ_per_mol": {"the rest": -6, "the ligand": -32}}, "ceilings_on_the_rate": {"method": "A rough ceiling, as no path was searched: the equilibrium constant, times the rate at which the two products would rejoin if every collision of hard spheres 5 Å across did so, and at most kT/h. A barrier to rejoining, a change of spin or the need to line up makes the real rate lower, perhaps by powers of ten. It's the forward rate alone, in the high-pressure limit, so a small molecule at a reactor's pressure can be far slower, and a surface far faster. The rates aren't checked against measurements, and an error of 10 kJ/mol changes one 8-fold at 300 °C. The methods share their entropies, whose error can be tenfold too, and isn't in the spread.", "200 °C": {"log10_of_the_rate_per_s": {"ωB97M-V": -12.4, "PBE0-D3(BJ)": -10.8, "r²SCAN-D4": -8.2, "ωB97M(2)": -12.8, "CCSD(T)": -12.3}, "spread_across_methods_in_powers_of_ten": 4.5, "in_ωB97M-V": {"set_by": "the products' parting", "ΔH_kJ_per_mol": 280, "log10_of_the_prefactor_of_exp(−ΔH/RT)_per_s": 18.5}}, "300 °C": {"log10_of_the_rate_per_s": {"ωB97M-V": -7.0, "PBE0-D3(BJ)": -5.7, "r²SCAN-D4": -3.6, "ωB97M(2)": -7.3, "CCSD(T)": -6.9}, "spread_across_methods_in_powers_of_ten": 3.7, "in_ωB97M-V": {"set_by": "the products' parting", "ΔH_kJ_per_mol": 280, "log10_of_the_prefactor_of_exp(−ΔH/RT)_per_s": 18.5}}, "400 °C": {"log10_of_the_rate_per_s": {"ωB97M-V": -3.3, "PBE0-D3(BJ)": -2.1, "r²SCAN-D4": -0.3, "ωB97M(2)": -3.5, "CCSD(T)": -3.2}, "spread_across_methods_in_powers_of_ten": 3.2, "in_ωB97M-V": {"set_by": "the products' parting", "ΔH_kJ_per_mol": 279, "log10_of_the_prefactor_of_exp(−ΔH/RT)_per_s": 18.4}}}, "species": [{"species": "SnMe3(NEtMe)", "name": "(ethylmethylamido)trimethyltin", "formula": "C6H17NSn", "spin": "singlet", "starts_relaxed": {"by the learned potential": 32, "by DFT, until clearly higher": 3}, "in_PBE0-D3(BJ)": {"bonds_to_the_centre": [{"ligand": "Me", "count": 2, "distances_Å": {"Sn–C": 2.142}, "bond_order": 0.88, "relaxed_force_constant_N_per_m": 216, "ligand's_intrinsic_charge_e": -0.28}, {"ligand": "Me", "count": 1, "distances_Å": {"Sn–C": 2.152}, "bond_order": 0.84, "relaxed_force_constant_N_per_m": 206, "ligand's_intrinsic_charge_e": -0.3}, {"ligand": "NEtMe", "count": 1, "distances_Å": {"Sn–N": 2.056}, "bond_order": 0.78, "relaxed_force_constant_N_per_m": 241, "ligand's_intrinsic_charge_e": -0.39}], "angles_degrees": {"C–Sn–C": [110, 111], "C–Sn–N": [105, 109, 110]}, "centre's_charge_e": {"intrinsic": 1.26, "Bader": 1.74}, "dipole_moment_D": 0.82, "highest_filled_level_eV": -5.69, "orbital_gap_eV": 5.34, "zero_point_energy_kJ_per_mol": 571.8, "entropy_at_298_K_J_per_mol_K": 498, "strongest_harmonic_infrared_bands_[cm⁻¹,km/mol]": [[775, 130], [2906, 92], [2925, 120], [2984, 72], [3110, 65]], "atoms_Å": "Sn 0.000 0.000 0.000; C 0.001 0.848 1.967; H -0.887 0.524 2.510; H 0.886 0.542 2.524; H -0.011 1.936 1.900; C 1.870 0.354 -1.005; H 2.049 1.424 -1.112; H 1.856 -0.098 -1.996; H 2.688 -0.083 -0.432; C -1.653 0.759 -1.132; H -2.571 0.278 -0.795; H -1.743 1.835 -0.982; H -1.521 0.561 -2.194; C -0.651 -2.477 -2.111; C -0.010 -2.920 -0.813; N -0.262 -2.019 0.288; C 0.278 -2.550 1.517; H -0.512 -3.235 -2.883; H -0.209 -1.551 -2.488; H -1.722 -2.311 -1.978; H 1.072 -3.077 -0.980; H -0.411 -3.908 -0.542; H 1.370 -2.710 1.491; H -0.178 -3.523 1.743; H 0.060 -1.889 2.358"}}, {"species": "SnMe2(NEtMe)", "name": "(ethylmethylamido)dimethyltin", "formula": "C5H14NSn", "spin": "doublet", "⟨S²⟩_in_ωB97M-V": 0.756, "starts_relaxed": {"by the learned potential": 32, "by DFT, until clearly higher": 3}, "in_PBE0-D3(BJ)": {"bonds_to_the_centre": [{"ligand": "Me", "count": 2, "distances_Å": {"Sn–C": 2.173}, "bond_order": 0.89, "relaxed_force_constant_N_per_m": 183, "ligand's_intrinsic_charge_e": -0.27}, {"ligand": "NEtMe", "count": 1, "distances_Å": {"Sn–N": 2.057}, "bond_order": 0.93, "relaxed_force_constant_N_per_m": 234, "ligand's_intrinsic_charge_e": -0.28}], "angles_degrees": {"C–Sn–C": [108], "C–Sn–N": [102]}, "centre's_charge_e": {"intrinsic": 0.82, "Bader": 1.21}, "centre's_intrinsic_spin_population": 0.59, "dipole_moment_D": 0.4, "highest_filled_level_eV": -5.03, "orbital_gap_eV": 2.58, "zero_point_energy_kJ_per_mol": 475.1, "entropy_at_298_K_J_per_mol_K": 464, "strongest_harmonic_infrared_bands_[cm⁻¹,km/mol]": [[768, 53], [1024, 54], [1237, 38], [2981, 198], [3058, 39]], "atoms_Å": "Sn 0.000 0.000 0.000; C 1.537 0.222 1.520; H 1.996 -0.752 1.697; H 1.116 0.602 2.450; H 2.294 0.920 1.165; C 0.944 -0.707 -1.824; H 1.713 0.002 -2.129; H 0.220 -0.810 -2.631; H 1.403 -1.675 -1.618; C -2.739 -1.100 2.376; C -1.418 -1.775 2.027; N -1.009 -1.673 0.645; C -1.844 -2.410 -0.269; H -2.690 -0.030 2.160; H -2.967 -1.226 3.437; H -3.570 -1.521 1.807; H -1.482 -2.842 2.287; H -0.626 -1.355 2.653; H -2.880 -2.050 -0.324; H -1.884 -3.466 0.030; H -1.428 -2.371 -1.278"}}, {"species": "Me", "name": "methyl radical", "formula": "CH3", "smiles": "[CH3]", "spin": "doublet", "⟨S²⟩_in_ωB97M-V": 0.753}], "run_times": ["search over shapes, conformers and spins, with the learned potential OrbMol-v2, 3 runs (4 to 25 atoms): 14 to 255 s each on 4 vCPUs (AMD EPYC).", "PBE0-D3(BJ) relaxations and vibrations, in the DFT code, 2 runs (21 to 25 atoms): 475 to 599 s each on 8 vCPUs (AMD EPYC).", "single points in four functionals, with PBE0's charges and bond orders, in the DFT code, 2 runs (21 to 25 atoms): 137 to 195 s each on 8 vCPUs (AMD EPYC).", "PBE0-D3(BJ) relaxations and vibrations, in the DFT code (4 atoms): 14 s on 4 vCPUs (Intel Xeon).", "single points in four functionals, with PBE0's charges and bond orders, in the DFT code (4 atoms): 15 s on 4 vCPUs (AMD EPYC).", "PBE0 single points without and with spin–orbit coupling, in the DFT code, 2 runs (21 to 25 atoms): 24 to 102 s each on 8 vCPUs (AMD EPYC).", "CCSD(T) in a triple-zeta basis, and MP2 in a quadruple-zeta one, in the DFT code (25 atoms): 528 s on 32 vCPUs (AMD EPYC).", "CCSD(T) in a triple-zeta basis, and MP2 in a quadruple-zeta one, in the DFT code (21 atoms): 39 s on one H200.", "PBE0 single points without and with spin–orbit coupling, in the DFT code (4 atoms): 3 s on 4 vCPUs (AMD EPYC).", "CCSD(T) in a triple-zeta basis, and MP2 in a quadruple-zeta one, in the DFT code (4 atoms): 4 s on 4 vCPUs (AMD EPYC).", "PBE0-D3(BJ) single points of the two unrelaxed fragments, in the DFT code (21 atoms): 11 s on 8 vCPUs (AMD EPYC)."]}